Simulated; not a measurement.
{"formula": "ScPd", "space_group": "Pnma", "property": "electric field gradients and quadrupole couplings", "method": {"name": "r²SCAN", "program": "our DFT code", "known_error": "In our tests on 74 crystals, 83 quadrupole couplings of various elements lay typically 10% from the measured ones, and within 25% four times in five, though small ones can be far off."}, "notes": ["The gradients are for atoms at rest. Vzz is the tensor's principal value of largest size. A coupling is the size of eQVzz/h, for the isotope's tabulated quadrupole moment Q (Stone, IAEA, INDC(NDS)-0833, 2021).", "The gradient at Pd is what is left of large parts that cancel. In our repeats of gradients over 0.3 × 10²¹ V/m² that passed our other checks, our DFT code's and VASP's sizes differed by over a quarter at 3 of 36 sites of Pd and 12 of 55 of Pt."], "caution": "Some of these results are doubtful; see the notes after them.", "structure": {"cell": {"a": 6.264, "b": 4.525, "c": 5.219}, "sites": [["Sc", "4c", 0.1819, 0.25, 0.1482], ["Pd", "4c", 0.0414, 0.25, 0.6617]], "relaxed_in": "r²SCAN", "starting_structure": "a calculated one from the Alexandria database"}, "values": {"sites": {"Sc": {"Vzz_1e21_V_per_m2": 2.88, "asymmetry": 0.36, "Vzz_axis": "at 30° to its shortest bond (to Pd)", "isotope": "45Sc", "quadrupole_coupling_size_MHz": 15.3, "highest_NQR_line_MHz": 3.24}, "Pd": {"Vzz_1e21_V_per_m2": -7.94, "asymmetry": 0.41, "isotope": "105Pd", "quadrupole_coupling_size_MHz": 127, "highest_NQR_line_MHz": 36.8}}}, "ground_state": {"method": "r²SCAN", "program": "our DFT code", "energy_above_hull_meV_per_atom": 22, "magnetic_order": "none"}, "notes_on_the_results": {"notes": ["At Pd, a coarser mesh of k-points may change the gradient by up to a quarter, or by 0.04 × 10²¹ V/m² where it is small.", "The remaining notes are on the crystal's structure and ground state.", "The crystal lies 22 meV per atom above another structure of this formula, a measured one (COD 1523179) in space group Pm-3m."]}, "run_times": {"this_property": ["Our DFT code, r²SCAN single point with electric field gradients, 2 runs (8 atoms): 11 s (1,260 k-points) and 15 s (2,574 k-points) on 16 vCPUs (AMD EPYC)."]}}